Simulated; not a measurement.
{"formula": "BaGd2CuO5", "space_group": "Pnma", "property": "relaxed structure and ground state", "method": {"name": "r²SCAN+D3", "program": "dft", "in_general": "The crystal is relaxed with density functional theory in a plane-wave PAW code, using r²SCAN+D3, with spin. That is r²SCAN, a meta-GGA functional, with the D3(BJ) correction for dispersion forces. DFT starts from a learned potential's guess (PET-MAD or PET-OMat) where that lies near the starting structure, and from the starting structure too where the guess goes far. A few collinear magnetic orders are tried wherever a moment survives, and the relaxation keeps the starting symmetry unless such an order lowers it. All this is at 0 K, for perfectly ordered crystals, without zero-point energy, spin–orbit coupling or a Hubbard U. D3 adds an attraction between pairs of atoms, whose strength goes by their elements and their numbers of neighbours. It is used with Becke–Johnson damping and without its three-body term. D4 has one, but its pair terms differ too, since they depend on charges and have other fitted numbers. In the binding between layers, chains or molecules, that difference outweighed the triples in about half of 38 crystals that we compared. For some elements the pairs' strength can change abruptly with the number of neighbours, which put steps of up to 75 meV per atom in the energies of their measured crystals as we scaled the cells. Such steps turned up with Cr, Mn, Fe, Co, Ni, Ge, Mo, Tc, Ru, Pd, In, Sn, W, Re, Tl and Pb, though seldom with some of them."}, "values": {"volume_Å3_per_atom": 13.95, "density_g_per_cm3": 7.87, "formation_energy_eV_per_atom": -2.956, "band_gap_eV": 1.54, "least_direct_gap_eV": 1.65, "magnetic_order": "antiferromagnetic", "net_spin_moment_μB_per_formula_unit": 0.0, "largest_atomic_spin_moment_μB": 6.86}, "structure": {"cell": {"a": 12.24, "b": 5.703, "c": 7.197}, "sites": [["Ba", "4c", 0.0943, 0.25, 0.0688], ["Gd", "4c", 0.2115, 0.25, 0.6143], ["Gd", "4c", 0.4257, 0.25, 0.8957], ["Cu", "4c", 0.3395, 0.25, 0.2842], ["O", "4c", 0.4007, 0.25, 0.5775], ["O", "8d", 0.0667, 0.5099, 0.669], ["O", "8d", 0.2276, 0.0071, 0.352]], "relaxed_in": "r²SCAN+D3", "starting_structure": "a calculated one from the Materials Project", "before_relaxation": {"space_group": "Pnma", "cell": {"a": 12.377, "b": 5.767, "c": 7.337}, "sites": [["Ba", "4c", 0.0938, 0.25, 0.0722], ["Gd", "4c", 0.2124, 0.25, 0.6149], ["Gd", "4c", 0.4259, 0.25, 0.8962], ["Cu", "4c", 0.339, 0.25, 0.2835], ["O", "4c", 0.4001, 0.25, 0.5825], ["O", "8d", 0.0673, 0.5079, 0.6662], ["O", "8d", 0.2276, 0.0059, 0.3545]]}}, "notes_on_the_results": {"notes": ["Relaxed BaGd₂CuO₅: space group Pnma, 36 atoms in the primitive cell, 13.95 Å³ per atom, 7.87 g/cm³", "Neighbours: Ba has 11 O at 2.59 to 3.25 Å. Gd1 has 7 O at 2.33 to 2.37 Å. Gd2 has 7 O (1 at 2.31, 2 at 2.32 and 4 at 2.40 Å) and 1 Cu at 2.99 Å. Cu has 5 O (2 at 1.97, 2 at 2.01 and 1 at 2.24 Å) and 2 Gd at 2.85 and 2.99 Å [CuO₅ square pyramid]. O1 has 1 Cu at 2.24 Å, 2 Gd at 2.31 and 2.33 Å and 3 Ba (1 at 2.59 and 2 at 2.85 Å). O2 and O3 have 1 Cu at 1.97 to 2.01 Å, 3 Gd at 2.32 to 2.40 Å and 2 Ba at 2.96 to 3.25 Å. The shortest Ba–Cu distance is 3.29 Å, Gd–Gd 3.31 Å, Ba–Gd 3.57 Å and Ba–Ba 3.80 Å.", "Formation energy: −2.956 eV per atom, from bcc Ba (space group Im-3m), ferromagnetic hcp Gd (space group P6_3/mmc), fcc Cu (space group Fm-3m) and O₂ molecules.", "Magnetism: antiferromagnetic, with no net moment. Cu spins are parallel out to 5.70 Å, and opposed in all of the Cu–Cu pairs at 5.76 Å and in all at 6.14 Å. Gd spins are opposed in all of the Gd1–Gd2 pairs at 3.31 Å and in none at 3.50 Å. The moments within atomic spheres, whose radii are about 0.4 of each atom's shortest bond and so grow with it, are Gd1 ±6.86, Gd2 ±6.85, Cu ±0.62, O2 ±0.09, O3 ±0.09 μB.", "This is the lowest state found from 61 collinear starts. On the structure relaxed from parallel spins, rougher runs with fewer k-points give the states these energies in meV per Gd or Cu atom, by the share of pairs that are opposed: this order (none of Cu–Cu at 5.09 Å, all at 5.76 Å, all of Gd1–Gd2 at 3.31 Å and all of Gd2–Gd2 at 3.70 Å), −8.8; none of Cu–Cu at 5.09 Å, all at 5.76 Å, half of Gd1–Gd2 at 3.31 Å and all of Gd2–Gd2 at 3.70 Å, −8.6; none of Cu–Cu at 5.09 Å, all at 5.76 Å, none of Gd1–Gd2 at 3.31 Å and all of Gd2–Gd2 at 3.70 Å, −8.5; all of Cu–Cu at 5.09 Å, none at 5.76 Å, all of Gd1–Gd2 at 3.31 Å and none of Gd2–Gd2 at 3.70 Å, −6.7; Cu opposed to Gd, −3.8; parallel, 0. With the full k-points, and relaxed only where that promised a gain, this state lies 8.8 meV per Gd or Cu atom below parallel spins. Relaxing this order promised next to no gain, so its structure is the one to which the parallel start relaxed. In the rougher runs, another order has nearly this one's energy, and a gap in r²SCAN+D3 that is about 0.4 eV narrower. The list leaves out further states, from −8.3 up.", "Band gap (r²SCAN+D3): 1.54 eV, indirect, from the zone-boundary point k = (0.5, 0, 0.5) to a point near k = (0.5, 0.4, 0). The least direct gap is 1.65 eV, at a point near k = (0.49, 0.35, 0). Here k is in the reciprocal axes of the conventional cell."]}, "run_times": {"this_calculation": ["The learned potential PET-OMat, first guess at the structure, which DFT may not use (36 atoms): 17 s on 4 vCPUs (AMD EPYC).", "r²SCAN+D3 single point (36 atoms, 16 k-points, spin-polarised): 3.1 min on 4 vCPUs (Intel Xeon).", "r²SCAN+D3 single point, 67 runs (spin-polarised): from 11 s (36 atoms, 24 k-points, light settings) to 4.3 min (36 atoms, 80 k-points) on 16 vCPUs, summing to 38 min.", "r²SCAN+D3 relaxation (36 atoms, 40 k-points, spin-polarised, 6 steps): 47 s on 16 vCPUs (AMD EPYC).", "r²SCAN+D3 single point with band energies, 3 runs (36 atoms, 80 k-points, spin-polarised): from 83 s (bands at 23 k-points) to 1.9 min (bands at 71 k-points) on 16 vCPUs (AMD EPYC), summing to 4.8 min.", "s-dftd3, D3 dispersion energies at several volumes (36 atoms): 2 s on 4 vCPUs (AMD EPYC).", "Together these used 12 vCPU-hours."]}}